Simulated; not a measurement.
{"formula": "Fr2Li2CoO4", "space_group": "P-1", "property": "relaxed structure and formation energy", "method": {"name": "r²SCAN+U (U = 2.3 eV on Co)", "program": "dft", "known_error": "On oxides and halides with a U in our tests, it missed measured formation enthalpies by 0.03 eV per atom and volumes by 1% on average."}, "notes": ["DFT took every step of the relaxation. No distortion of lower symmetry was looked for, except any that an order of spins or orbitals brings, so the crystal may be unstable against one.", "The values with spin–orbit coupling rest on a further run, with no atom moved and the spins started along c. All the others leave it out.", "The hull is built from a list of measured and predicted phases of these elements, in the same method. Most of those were relaxed by a learned potential and then loosely by DFT, which in a few left the potential's cell as it was.", "The energies of the metals with a U, and of O₂, F₂ and Cl₂, each have a shift that is fitted to measured formation enthalpies.", "A label such as Fr1 counts that element's sites, in the structure's order.", "The formation energy is relative to bcc Fr (a calculated form, as the solid has never been made), bcc Li, Co's fitted energy and O₂'s fitted energy.", "Our list of phases has no other structure of this formula, so none was compared.", "Nearly all the compounds of Fr from which the hull is built are copies of like elements' compounds, so a missing competing phase is likelier than usual.", "Francium has no stable isotope, so this crystal is radioactive.", "In our tests on oxides, the gap in r²SCAN with a U missed measured ones by 0.5 eV on average, and was about as often too wide as too narrow.", "r²SCAN+U can choose the wrong magnetic order, or give one to a crystal that really has none."], "structure": {"cell": {"a": 5.758, "b": 5.909, "c": 9.603, "alpha": 84.1, "beta": 75.55, "gamma": 87.29}, "sites": [["Fr", "2i", 0.0089, 0.15, 0.2933], ["Fr", "2i", 0.279, 0.7278, 0.0203], ["Li", "2i", 0.1989, 0.5869, 0.4228], ["Li", "2i", 0.423, 0.1865, 0.4467], ["Co", "2i", 0.3661, 0.3182, 0.7014], ["O", "2i", 0.1414, 0.3568, 0.5945], ["O", "2i", 0.2457, 0.2007, 0.8803], ["O", "2i", 0.3989, 0.861, 0.4058], ["O", "2i", 0.4749, 0.4285, 0.2937]], "relaxed_in": "r²SCAN+U (U = 2.3 eV on Co)", "before_relaxation": {"source": "a guess, made by putting other elements into another crystal's structure, with its cell estimated from like compounds, by learned potentials and a fit to DFT's volumes", "space_group": "P-1", "cell": {"a": 5.804, "b": 5.928, "c": 9.377, "alpha": 84.05, "beta": 74.78, "gamma": 87.02}, "sites": [["Fr", "2i", 0.0082, 0.1499, 0.2857], ["Fr", "2i", 0.2865, 0.7278, 0.0203], ["Li", "2i", 0.1998, 0.5867, 0.4206], ["Li", "2i", 0.4163, 0.1845, 0.4486], ["Co", "2i", 0.3615, 0.3223, 0.7097], ["O", "2i", 0.1362, 0.3577, 0.5993], ["O", "2i", 0.2354, 0.2132, 0.899], ["O", "2i", 0.4009, 0.8628, 0.4], ["O", "2i", 0.4747, 0.423, 0.2881]]}}, "values": {"formation_energy_eV_per_atom": -1.562, "energy_above_hull_meV_per_atom": 10, "band_gap_eV": 1.95, "gap_is_direct": true, "least_direct_gap_eV": 1.95, "density_g_per_cm3": 6.15, "volume_Å3_per_atom": 17.48, "magnetic_order": "antiferromagnetic", "kind_of_order_is_decided_in_this_method": false, "net_moment_μB_per_formula_unit": 0.0, "formation_energy_with_spin_orbit_eV_per_atom": -1.565, "band_gap_with_spin_orbit_eV": 1.92, "dimensions_of_bonding": 3, "is_polar": false, "nearest_neighbours_Å": {"Co–O": 1.77, "Li–O": 1.92, "Fr–O": 2.96}, "neighbours": {"Fr1": "10 O at 3.10 to 3.84 Å, 6 Li at 3.13 to 3.65 Å, 2 Co at 3.58 and 3.73 Å and 2 Fr at 3.78 and 3.80 Å [1 more O at 4.36 Å]", "Fr2": "6 O at 2.96 to 3.55 Å [1 more O at 3.88 Å]", "Li1 and Li2": "4 O at 1.92 to 2.16 Å [LiO₄, with angles of 90 to 130°]", "Co": "4 O at 1.77 to 1.84 Å [CoO₄ tetrahedron, angles 103 to 115°]", "O1 and O3": "1 Co at 1.83 to 1.84 Å, 3 Li at 1.94 to 2.16 Å and 2 Fr at 3.10 to 3.23 Å", "O2": "1 Co at 1.77 Å and 6 Fr at 2.96 to 3.84 Å", "O4": "1 Co at 1.80 Å, 2 Li at 1.92 and 2.01 Å and 4 Fr at 3.20 to 3.42 Å"}, "shortest_distances_of_other_pairs_Å": {"Li–Li": 2.55, "Li–Co": 2.55, "Fr–Fr": 3.6}, "lowest_mixture_of_other_formulas": [{"formula": "Fr6Co2O7", "space_group": "P2_1/c", "share_of_atoms": 0.521, "formation_energy_eV_per_atom": -1.34, "structure_is_by_analogy": true}, {"formula": "Li2O", "space_group": "Fm-3m", "share_of_atoms": 0.271, "formation_energy_eV_per_atom": -2.031, "structure_is_from": "the Materials Project"}, {"formula": "LiCoO2", "space_group": "R-3m", "share_of_atoms": 0.167, "formation_energy_eV_per_atom": -1.699, "structure_is_from": "the Materials Project"}, {"formula": "FrO2", "space_group": "I4/mmm", "share_of_atoms": 0.042, "formation_energy_eV_per_atom": -0.99, "structure_is_by_analogy": true}], "energy_above_that_mixture_meV_per_atom": 10}, "notes_on_the_results": {"notes": ["Through its 4 O, each Li shares edges with 2 Li and 1 Co, and corners with 3 Li (Li–O–Li 107 to 149°) and 2 Co. Through its 4 O, Co shares edges with 2 Li, and corners with 4 Li. That count leaves out Fr.", "The relaxed crystal is itself among the listed phases, one built by analogy with a form of Cs₂Li₂CoO₄.", "Occupations of the d shells' natural orbitals, out of 1 for each spin, with U = 2.3 eV on Co: Co, majority 1.00 × 2, 0.99 × 3 and minority 0.44 × 2, 0.42, 0.32, 0.31.", "The band gap is direct, at Γ. The conduction bands are as low at a point near k = (0.14, −0.05, 0.45), to within 0.01 eV. Here k is in the reciprocal axes of the conventional cell."]}, "run_times": {"relaxation_and_ground_state": ["r²SCAN+U single point, 18 runs (spin-polarised): from 16 s (36 atoms, 12 k-points, light settings) to 2.5 min (18 atoms, 140 k-points) on 16 vCPUs, summing to 13 min.", "r²SCAN+U single point, 8 runs (18 atoms, 24 k-points, light settings): from 30 s to 76 s (spin-polarised) on 4 vCPUs (Intel Xeon), summing to 7.6 min.", "r²SCAN+U relaxation (18 atoms, 36 k-points, spin-polarised, 8 steps): 65 s on 16 vCPUs (AMD EPYC).", "r²SCAN+U single point with band energies, 3 runs (18 atoms, spin-polarised): from 67 s (24 k-points, bands at 14 k-points) to 3.5 min (140 k-points, bands at 145 k-points) on 16 vCPUs (Intel Xeon), summing to 6.7 min.", "r²SCAN+U+SOC single point with band energies (18 atoms, 24 k-points, bands at 14 k-points): 5.4 min on 16 vCPUs (Intel Xeon).", "Together these used 7.5 vCPU-hours."]}}